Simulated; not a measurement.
{"formula": "YVO4", "space_group": "I4_1/a", "property": "orbital make-up of the electronic states", "method": {"name": "r²SCAN, with Löwdin's projections of the states", "program": "our DFT code", "known_error": "In our tests on 61 crystals, our DFT code and VASP agreed within 0.05 eV on a centre and 1 point on a share nine times in ten, but another choice of orbitals often changes a share by 10 to 60% of itself, and typically moves a centre by 0.1 eV, or by 0.3 for an early metal's d and 0.7 for a metal's p."}, "notes": ["Our DFT code projects the states on free atoms' orbitals, made orthogonal by Löwdin's method, and our own script averages over energy, so counts and shares are approximate.", "A shell's centre is the mean energy of the middle 80% of its filled states, over all its element's atoms, and its marks are the means around their 10% and 90% points. Its count includes its share of the bonds, so a formally empty shell has one too.", "What a shell has below the lowest energy that is counted, as in the 2s bands of N, O and F, is left out, so its count can be short.", "Energies are from the valence-band top, and states are counted down to −12 eV. A shell may have gaps between its marks, so its centre is a mean and needn't be a level. Weight in a distant band can pull a mark far out, and the centre too.", "The shares of the highest filled and the lowest empty state are means over any states that are degenerate with them. Those within 0.3 eV can differ, since a flatter band nearby can outweigh that state.", "The rest of the states lies in shells that aren't named, such as most elements' outer s, or in no orbital, as between the atoms. Most metals' empty p shells aren't projected on, so their neighbours' counts and shares take in part of that weight.", "The d shell of Y is wide enough to take in part of the neighbours' states, so its weight in the filled states can be too high.", "The remaining notes are on the crystal's structure and ground state.", "A real form can lie above another if it is made at high pressure or temperature. DFT can also misrank two forms, as r²SCAN puts rutile above anatase, and hcp Co above bcc.", "In our tests on thirteen oxides of pentavalent V, the gap in r²SCAN was from 13% narrower than the measured one to 30% wider, and more often wider."], "values": {"filled_shells": {"Y 4d": {"electrons_per_atom": 1.1, "centre_eV": -3.01, "lower_mark_eV": -4.2, "upper_mark_eV": -1.1}, "V 3d": {"electrons_per_atom": 2.9, "centre_eV": -3.33, "lower_mark_eV": -4.2, "upper_mark_eV": -1.9}, "O 2p": {"electrons_per_atom": 4.8, "centre_eV": -2.24, "lower_mark_eV": -4.0, "upper_mark_eV": -0.4}}, "shares_within_0.3_eV_of_the_valence_band_top_percent": {"O 2p": 96, "V 3d": 1, "Y 4d": 1, "the rest": 1}, "shares_within_0.3_eV_of_the_conduction_band_bottom_percent": {"V 3d": 71, "O 2p": 19, "Y 4d": 7, "the rest": 3}, "shares_of_the_highest_filled_state_percent": {"O 2p": 98, "the rest": 1}, "shares_of_the_lowest_empty_state_percent": {"V 3d": 76, "O 2p": 14, "Y 4d": 4, "the rest": 6}}, "structure": {"origin_choice": 2, "cell": {"a": 5.027, "c": 11.205}, "sites": [["Y", "4a", 0, 0.25, 0.125], ["V", "4b", 0, 0.25, 0.625], ["O", "16f", 0.1447, 0.0034, 0.2946]], "relaxed_in": "r²SCAN", "starting_structure": "a calculated one from the Materials Project"}, "ground_state": {"method": "r²SCAN", "program": "our DFT code", "energy_above_hull_meV_per_atom": 23, "magnetic_order": "none"}, "notes_on_the_results": {"notes": ["The remaining notes are on the crystal's structure and ground state.", "The crystal lies 23 meV per atom above another structure of this formula, a measured one (COD 9009764) in space group I4_1/amd."]}, "run_times": {"this_property": ["Our DFT code, r²SCAN single point with density of states (12 atoms, 6×6×6 k-mesh, 12×12×12 k-mesh for the density of states): 20 s on 16 vCPUs (Intel Xeon)."]}}